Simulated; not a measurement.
{"formula": "NpPt3", "space_group": "P6_3/mmc", "property": "Bader charges", "method": {"name": "r²SCAN, with Bader's analysis of the density", "program": "our DFT code", "known_error": "In our tests on over 100 crystals, our DFT code's and VASP's mean charges of an element differed by 0.01 e in the median, and by about 0.3 e at most, in perchlorates, where our DFT code's match a calculation with all the electrons."}, "notes": ["A Bader charge is not an oxidation state: in a salt it's usually smaller, and in an alloy it also counts how the atoms share the space.", "Our own script averages the atoms' charges, and gives any maximum of the density on a bond between two like atoms of a non-metal or metalloid to those atoms.", "Electrons between the atoms, as in an electride, count as an atom's unless the density has a maximum there.", "The values leave out spin–orbit coupling.", "The remaining notes are on the crystal's structure and ground state.", "A partly filled 5f shell has several states in r²SCAN, and a calculation can end in one that is up to 0.1 eV per atom above the lowest, with another gap and another ranking of the magnetic orders. In our tests, r²SCAN's volumes for metals with moments on uranium, plutonium or americium ran from 6% too small to 15% too large.", "The ground state's moments on neptunium are the spins alone, without the orbital moments that spin–orbit coupling brings. The real moments on neptunium, and their order, may be quite different, and in many such metals they vanish.", "DFT can miss strong correlation in the 5f bands of neptunium, so the real states at the Fermi level may be quite different.", "r²SCAN can give a metal moments that are too large, or that the real one lacks, and can choose the wrong order."], "caution": "The crystal's structure or ground state is in some doubt; see the notes after the results.", "structure": {"cell": {"a": 5.857, "c": 9.594}, "sites": [["Np", "2a", 0, 0, 0], ["Np", "2c", "1/3", "2/3", 0.25], ["Pt", "6g", 0.5, 0, 0], ["Pt", "6h", 0.827, 0.654, 0.25]], "relaxed_in": "r²SCAN", "starting_structure": "a calculated one from the Materials Project"}, "values": {"mean_charges_e": {"Np": 1.71, "Pt": -0.57}, "mean_basin_volumes_Å3": {"Np": 16.6, "Pt": 18.2}}, "ground_state": {"method": "r²SCAN", "program": "our DFT code", "energy_above_hull_meV_per_atom": 0, "magnetic_order": "ferrimagnetic", "kind_of_order_is_decided_in_this_method": false}, "notes_on_the_results": {"notes": ["The remaining notes are on the crystal's structure and ground state.", "The magnetic order is undecided, since the states that were compared may fill their orbitals differently.", "Spin–orbit coupling takes the ground state's density of states at the Fermi level from 0.33 to 0.42 per eV per atom."]}, "run_times": {"this_property": ["Our DFT code, r²SCAN single point with Bader charges (16 atoms, 600 k-points, spin-polarised): 9.0 min on 16 vCPUs (AMD EPYC)."]}}